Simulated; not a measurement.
{"material": "amorphous Al₅₉Si₂₂B₁₉ oxide", "family": "silicate glasses and oxynitrides", "design": {"base": "Al", "second": "B", "second_percent": 19, "third": "Si", "third_percent": 22, "fourth": null, "fourth_percent": 0, "nitrogen": 0}, "nominal_atomic_percent": {"Al": 22.61, "B": 7.28, "O": 61.69, "Si": 8.43}, "method": "One cell of this glass, which learned potentials quenched from the melt and DFT then relaxed. One cell's values scatter about the glass's. Springs kept the hot anions from pairing. So fast a quench leaves more disorder than a real glass has, and the composition may really crystallise or unmix. VASP then calculated the cells in r²SCAN+rVV10 at one k-point, without spin. A cell counts as relaxed if no force is over 0.15 eV/Å. A learned potential proposes how the ions follow a strain or a field, and directions in which it slides are pinned. That can leave one cell's modulus a fifth too high. The moduli are Voigt's averages, an upper bound. Neighbours are counted within 1.32 times the cation's usual distance to its three nearest anions, and their means are over the cations. The mean bond length averages each kind of bond's median. The formation energy is from the elements' crystals and molecules, whose runs had their own cutoff and k-meshes, with no correction. The electrons' responses are plain r²SCAN's. The spectrum is of independent electrons on a finer mesh, with the empty bands raised by HSE06's shift. Tauc's line is fitted where α is 30,000 to 200,000 per cm, and no gap is given where it ends well below the cells' lowest transitions. The index is at 633 nm, from ε∞ in a finite field, with that spectrum's dispersion.", "check_against_measurements": {"summary": "Against measurements on dense films and bulk glasses of oxides and oxynitrides, this method's mean error, and its root-mean-square error in a change, were: density 1% low and 5% (45 cases); Young's modulus 18% low and 21% (29 cases); index 1% high and 3% (34 cases); dielectric constant κ 3% low and 37% (76 cases); Tauc gap 13% low and 23% (31 cases, and 1 with no value). Over amorphous materials of all sorts, they were 1% high and 2% for 50 bond lengths, and 1% high and 13% for 53 coordination numbers. No formation energy or thermal conductivity was compared.", "properties": {"density": {"bar": "met", "least_change_taken_as_resolved": "12%"}, "Young's modulus": {"bar": "missed, with an error in a change of 21% (23% among films), against a bar of 11% and 64% for predicting no change", "least_change_taken_as_resolved": "26%"}, "refractive index": {"bar": "missed, with an error in a change of 4.1% among films, against a bar of 3.5% and 19% for predicting no change", "least_change_taken_as_resolved": "7%"}, "dielectric constant κ": {"bar": "missed, with an error in a change of 37% (45% among films), against a bar of 15% and 90% for predicting no change", "least_change_taken_as_resolved": "57%"}, "Tauc gap": {"bar": "missed, with an error in a change of 23%, against a bar of 9% and 39% for predicting no change", "least_change_taken_as_resolved": "26%"}, "mean bond length": {"bar": "missed, with an error in a change of 2.7% among films, against a bar of 2% and 22% for predicting no change", "least_change_taken_as_resolved": "4%"}, "mean coordination number": {"bar": "missed, with an error in a change of 13% (15% among films), against a bar of 10% and 69% for predicting no change", "least_change_taken_as_resolved": "17%"}}}, "atoms_in_the_cell": {"Al": 22, "B": 8, "O": 61, "Si": 8}, "density_g_per_cm3": 2.779, "youngs_modulus_gpa": 113.906, "mean_coordination": 4.079, "mean_bond_length_angstrom": 1.705, "formation_energy_ev_per_atom": -2.972, "static_dielectric_constant": 6.183, "refractive_index": 1.608, "tauc_gap_ev": 6.259, "bulk_modulus_gpa": 82.111, "shear_modulus_gpa": 44.887, "electronic_dielectric_constant": 2.553, "hse06_gap_between_levels_at_gamma_ev": 5.629, "failures": [], "structure_from_the_learned_potential": {"cubic_cell_side_angstrom": 10.4, "positions_angstrom": {"Al": [[4.704, 0.894, 1.841], [4.303, 8.274, 7.984], [8.329, 7.063, 6.154], [6.468, 4.64, 5.911], [2.299, 9.464, 3.037], [2.946, 9.876, 6.344], [5.325, 1.799, 6.893], [9.187, 2.261, 3.978], [2.84, 9.823, 0.093], [0.535, 0.41, 5.179], [8.468, 2.68, 9.799], [9.516, 9.455, 7.354], [6.459, 9.363, 6.459], [1.923, 7.503, 8.908], [7.722, 5.031, 0.656], [5.25, 3.914, 0.793], [9.338, 7.287, 9.358], [6.747, 6.613, 8.447], [8.272, 8.408, 3.491], [8.36, 9.84, 0.581], [0.582, 7.979, 1.395], [0.477, 4.47, 0.516]], "B": [[4.126, 2.734, 3.43], [7.574, 0.896, 8.31], [4.305, 5.63, 9.44], [9.569, 6.31, 2.191], [2.42, 1.744, 7.05], [9.027, 4.706, 4.84], [1.997, 5.449, 5.574], [10.028, 0.091, 2.306]], "O": [[6.111, 8.188, 7.95], [3.924, 4.718, 10.361], [9.66, 1.829, 5.702], [6.867, 3.469, 0.117], [6.23, 0.703, 5.71], [9.204, 5.997, 5.111], [3.339, 10.188, 1.797], [10.317, 9.972, 8.796], [1.497, 0.812, 6.671], [3.68, 1.16, 6.92], [8.661, 9.861, 2.471], [6.041, 0.798, 8.303], [2.807, 2.745, 3.704], [9.853, 0.621, 0.91], [10.1, 9.423, 5.738], [9.534, 3.944, 3.879], [5.021, 2.419, 4.388], [7.583, 8.448, 5.275], [8.855, 7.815, 7.678], [10.153, 2.174, 9.305], [6.058, 5.298, 1.643], [2.892, 5.168, 2.719], [3.586, 6.766, 8.924], [9.74, 7.481, 2.898], [7.106, 5.999, 6.842], [4.287, 9.479, 9.431], [2.522, 8.663, 7.649], [1.415, 4.403, 9.464], [0.274, 6.151, 1.289], [7.998, 2.32, 7.879], [0.98, 3.601, 1.973], [6.253, 5.29, 4.315], [0.726, 9.586, 2.256], [2.247, 2.984, 7.454], [1.828, 5.409, 6.928], [5.117, 1.162, 0.222], [4.569, 2.729, 2.094], [2.779, 6.451, 5.038], [8.17, 3.897, 5.772], [4.603, 9.135, 6.369], [2.193, 7.734, 2.778], [5.593, 3.455, 6.759], [5.652, 0.239, 3.111], [7.908, 6.318, 9.74], [7.933, 10.263, 7.416], [6.996, 7.531, 2.803], [2.232, 10.042, 4.668], [1.907, 0.776, 10.029], [6.692, 9.383, 0.124], [4.631, 7.004, 3.191], [8.505, 5.551, 2.143], [1.413, 4.525, 4.732], [1.892, 8.342, 0.113], [10.313, 1.001, 3.451], [0.45, 6.703, 8.892], [9.43, 8.397, 0.336], [10.131, 3.933, 7.367], [7.955, 0.903, 9.704], [9.2, 4.121, 0.116], [5.543, 5.538, 8.953], [7.555, 1.94, 3.678]], "Si": [[0.325, 0.786, 9.8], [6.077, 6.251, 3.015], [1.255, 4.204, 7.911], [5.673, 10.348, 9.751], [3.126, 6.592, 3.437], [1.865, 4.013, 3.221], [6.213, 1.283, 4.174], [9.072, 2.904, 6.778]]}}, "structure_relaxed_by_dft": {"cubic_cell_side_angstrom": 10.396, "positions_angstrom": {"Al": [[4.694, 0.895, 1.84], [4.302, 8.27, 7.972], [8.332, 7.068, 6.152], [6.464, 4.642, 5.914], [2.302, 9.458, 3.029], [2.946, 9.871, 6.336], [5.323, 1.802, 6.913], [9.184, 2.253, 3.992], [2.844, 9.81, 0.084], [0.539, 0.403, 5.175], [8.461, 2.682, 9.796], [9.514, 9.451, 7.35], [6.453, 9.366, 6.456], [1.918, 7.498, 8.891], [7.715, 5.032, 0.657], [5.248, 3.918, 0.796], [9.338, 7.286, 9.358], [6.752, 6.622, 8.443], [8.265, 8.417, 3.491], [8.365, 9.833, 0.58], [0.595, 7.968, 1.399], [0.474, 4.47, 0.517]], "B": [[4.128, 2.748, 3.427], [7.573, 0.889, 8.31], [4.3, 5.635, 9.437], [9.557, 6.304, 2.201], [2.42, 1.743, 7.058], [9.029, 4.707, 4.839], [1.987, 5.452, 5.567], [10.031, 0.095, 2.307]], "O": [[6.112, 8.194, 7.945], [3.92, 4.72, 10.36], [9.653, 1.823, 5.712], [6.863, 3.467, 0.117], [6.227, 0.719, 5.721], [9.211, 5.997, 5.12], [3.335, 10.178, 1.785], [10.306, 9.977, 8.79], [1.5, 0.808, 6.662], [3.684, 1.156, 6.934], [8.66, 9.862, 2.47], [6.039, 0.783, 8.298], [2.804, 2.73, 3.686], [9.857, 0.631, 0.908], [10.106, 9.406, 5.737], [9.531, 3.934, 3.884], [5.024, 2.447, 4.393], [7.585, 8.452, 5.27], [8.845, 7.814, 7.682], [10.147, 2.178, 9.295], [6.054, 5.302, 1.639], [2.89, 5.155, 2.715], [3.576, 6.767, 8.909], [9.729, 7.483, 2.901], [7.105, 6.006, 6.836], [4.285, 9.467, 9.422], [2.52, 8.661, 7.639], [1.419, 4.405, 9.468], [0.27, 6.144, 1.295], [7.993, 2.318, 7.884], [0.965, 3.59, 1.969], [6.255, 5.292, 4.314], [0.729, 9.582, 2.253], [2.238, 2.982, 7.464], [1.83, 5.41, 6.922], [5.138, 1.14, 0.228], [4.581, 2.733, 2.09], [2.764, 6.456, 5.023], [8.159, 3.896, 5.778], [4.604, 9.138, 6.358], [2.185, 7.726, 2.754], [5.593, 3.46, 6.775], [5.623, 0.25, 3.131], [7.909, 6.319, 9.74], [7.935, 10.257, 7.413], [6.994, 7.539, 2.794], [2.238, 10.033, 4.66], [1.914, 0.77, 10.013], [6.712, 9.352, 0.102], [4.627, 7.002, 3.191], [8.493, 5.539, 2.153], [1.415, 4.512, 4.73], [1.887, 8.337, 0.102], [10.313, 1.0, 3.462], [0.446, 6.694, 8.879], [9.443, 8.393, 0.337], [10.126, 3.941, 7.362], [7.951, 0.9, 9.711], [9.194, 4.123, 0.115], [5.544, 5.556, 8.954], [7.554, 1.932, 3.68]], "Si": [[0.328, 0.793, 9.796], [6.078, 6.255, 3.013], [1.256, 4.211, 7.912], [5.679, 10.322, 9.741], [3.12, 6.585, 3.423], [1.858, 3.999, 3.217], [6.204, 1.298, 4.185], [9.065, 2.907, 6.783]]}}, "run_times": ["melt and quench on the learned potential PET-MAD-S 1.6 (with VASP's single points, to correct its pressure), 6 runs (99 to 102 atoms): 7,886 to 8,483 s each on 4 vCPUs (AMD EPYC).", "r²SCAN+rVV10 relaxation in VASP, 6 runs (99 to 102 atoms): 279 to 523 s each on 16 vCPUs (AMD EPYC, Intel Xeon).", "r²SCAN response to a field in VASP, 4 runs (99 to 102 atoms): 421 to 1,590 s each on 16 vCPUs (AMD EPYC, Intel Xeon).", "r²SCAN+rVV10 force constants in VASP, 4 runs (99 to 102 atoms): 313 to 866 s each on 16 vCPUs (AMD EPYC, Intel Xeon).", "r²SCAN+rVV10 elastic constants in VASP, 6 runs (99 to 102 atoms): 486 to 1,091 s each on 16 vCPUs (AMD EPYC, Intel Xeon).", "HSE06 levels in VASP, 4 runs (99 to 102 atoms): 101 to 163 s each on 16 vCPUs (AMD EPYC, Intel Xeon).", "r²SCAN optical spectrum in VASP, 4 runs (99 to 102 atoms): 418 to 602 s each on 16 vCPUs (AMD EPYC, Intel Xeon)."]}